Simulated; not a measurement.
{"formula": "LaHO", "space_group": "P4/nmm", "property": "lattice thermal conductivity", "of": {"temperature_K": 600}, "method": {"name": "the phonons' Boltzmann equation with three-phonon, four-phonon and isotope scattering, and wave-like tunnelling between branches, on forces from r²SCAN", "program": "The DFT code, phono3py 4.13 and FourPhonon 1.3, with our own scripts for the force constants", "known_error": "In our test of r²SCAN near 300 K on 7 crystals with such strongly damped phonons, it was typically a factor of 1.4 from the measured value, and mostly too low. None of those was a metal or a magnet, or held hydrogen."}, "notes": ["The crystal is taken as perfectly ordered, and any mixing of its elements on one kind of site, as in a solid solution, would usually lower the conductivity, and greatly if their masses differ widely.", "The conductivity is a mean over directions, for the perfect lattice as it is at 0 K, whether or not that survives to this temperature.", "The force constants were fitted to the forces in 58 randomly displaced supercells, with Born charges found by perturbation theory with r²SCAN.", "The strongest bonds set the cubic forces' share, which says little of a loosely held atom.", "The carriers' medians are weighted by the heat that each mode carries, and that of the free path needn't be the product of the other two. These medians follow whichever modes still carry the heat, so more scattering can raise them.", "Branches are counted from the lowest at each wavevector.", "The phonons' mesh has 225 wavevectors, and a listed mode's share of the heat is that of all its equivalent wavevectors together. The modes nearest Γ also stand for the longer waves that the mesh misses, so their shares, and those of the lowest frequencies, depend on the mesh.", "Tunnelling between branches is in the conductivity, and is left out of the shares of the heat and of the medians.", "Hydrogen's zero-point motion is large, and its effect on the force constants is left out. In our test, r²SCAN gave LiH 1.5 times its measured conductivity, and NaH 3 times a pressed pellet's.", "An element's sites are numbered in the order in which the structure lists them.", "Wavevectors q are in the reciprocal axes of the conventional cell.", "The remaining notes are on the crystal's structure and ground state.", "The gap in r²SCAN is typically 20 to 30% too narrow, by our tests."], "caution": "Some of these results are doubtful; see the notes after them.", "values": {"conductivity_W_per_m_K": 5.4, "conductivity_by_axis_W_per_m_K": {"a": 5.7, "b": 5.7, "c": 4.8}, "isotopically_pure_conductivity_W_per_m_K": 5.4, "conductivity_in_100_nm_grains_W_per_m_K": 3.5, "conductivity_by_axis_within_one_100_nm_grain_W_per_m_K": {"a": 3.8, "b": 3.8, "c": 3.1}, "frequency_below_which_heat_is_carried_in_100_nm_grains_cm-1": {"50%": 67, "90%": 136}, "percent_of_heat_by_the_lowest_three_branches_in_100_nm_grains": 67, "lattice_thermal_diffusivity_mm2_per_s": 2.3, "isochoric_heat_capacity_MJ_per_m3_K": 2.35, "heat_carriers": {"median_free_path_nm": 51, "median_speed_km_per_s": 2.9, "median_lifetime_ps": 13, "percent_of_heat_capacity_that_carries_half_the_heat": 0.62}, "frequency_below_which_heat_is_carried_cm-1": {"50%": 58, "90%": 115}, "percent_of_heat_by_frequency_cm-1": {"0 to 40": 31, "40 to 60": 26, "60 to 80": 19, "80 to 100": 10, "100 to 120": 5, "120 to 140": 3, "140 to 160": 1, "over 160": 4}, "percent_of_heat_by_branch": {"1": 32, "2": 20, "3": 27, "4": 3, "5": 3, "6": 2, "7 to 72": 13}, "modes_that_carry_the_most_heat": [{"branch": 1, "at": "q = (1/5, 0, 0)", "equivalent_wavevectors": 4, "frequency_cm-1": 25, "speed_km_per_s": 3.0, "lifetime_ps": 100, "percent_of_heat": 7.5}, {"branch": 3, "at": "q = (1/5, 0, 0)", "equivalent_wavevectors": 4, "frequency_cm-1": 46, "speed_km_per_s": 5.4, "lifetime_ps": 22, "percent_of_heat": 5.3}, {"branch": 3, "at": "q = (0, 0, 1/9)", "equivalent_wavevectors": 2, "frequency_cm-1": 34, "speed_km_per_s": 5.2, "lifetime_ps": 65, "percent_of_heat": 5.1}, {"branch": 1, "at": "q = (1/5, 0, 1/9)", "equivalent_wavevectors": 8, "frequency_cm-1": 31, "speed_km_per_s": 2.8, "lifetime_ps": 46, "percent_of_heat": 4.8}, {"branch": 3, "at": "q = (1/5, 0, 1/9)", "equivalent_wavevectors": 8, "frequency_cm-1": 58, "speed_km_per_s": 5.3, "lifetime_ps": 12, "percent_of_heat": 4.5}, {"branch": 2, "at": "q = (1/5, 0, 1/9)", "equivalent_wavevectors": 8, "frequency_cm-1": 32, "speed_km_per_s": 2.9, "lifetime_ps": 34, "percent_of_heat": 3.8}, {"branch": 3, "at": "q = (1/5, 1/5, 0)", "equivalent_wavevectors": 4, "frequency_cm-1": 64, "speed_km_per_s": 5.2, "lifetime_ps": 19, "percent_of_heat": 3.5}, {"branch": 3, "at": "q = (1/5, 1/5, 1/9)", "equivalent_wavevectors": 8, "frequency_cm-1": 72, "speed_km_per_s": 5.0, "lifetime_ps": 11, "percent_of_heat": 3.1}], "heat_capacity_weighted_anharmonic_linewidth_percent_of_frequency": 5.1, "cubic_forces_at_classical_thermal_displacements_percent_of_harmonic": 23, "four_phonon_percent_of_heat_carrying_phonons_scattering": 6, "tunnelling_percent_of_conductivity": 10}, "structure": {"origin_choice": 2, "cell": {"a": 8.074, "c": 5.713}, "sites": [["La", "2a", 0.75, 0.25, 0], ["La", "2c", 0.25, 0.25, 0.0581], ["La", "4e", 0, 0, 0.5], ["O", "8i", 0.25, 0.5139, 0.2588], ["H", "8i", 0.25, 0.0189, 0.7572]], "relaxed_in": "r²SCAN", "starting_structure": "a calculated one from the Materials Project"}, "ground_state": {"method": "r²SCAN", "program": "dft", "energy_above_hull_meV_per_atom": 0, "magnetic_order": "none"}, "notes_on_the_results": {"notes": ["The conductivity would be 6% higher without four-phonon scattering, and unchanged in the relaxation-time approximation.", "Our own correction for the longest sound waves, which phono3py's mesh samples poorly, gives 16% of the conductivity.", "The grains' walls are taken to scatter every phonon. The conductivity in grains includes 0.56 W/(m K) of tunnelling, which was calculated again with the walls' scattering added to the modes' widths. The values by axis within one grain include tunnelling.", "Tunnelling isn't calculated again for the mean values without four-phonon scattering and with one isotope of each element, but is held at 0.56 W/(m K).", "By the fitted force constants, the lowest optical mode at Γ is 90 cm⁻¹, moving the atoms mostly perpendicular to c, with 97% of its kinetic energy on La (97% on La3); and the lowest mode of the waves that double the cell, at X, is 59 cm⁻¹, moving the atoms mostly perpendicular to c, with 93% of its kinetic energy on La (49% on La3 and 22% on La1). A mode can be low because its atoms are heavy, so these shares needn't show which atom is held most loosely.", "At 600 K its phonons are strongly damped. Heat then also shifts their frequencies, which is left out, and can change the value by a third or more.", "A separate calculation of its harmonic spectrum, by frozen waves, found no imaginary mode at its own wavevectors."]}, "run_times": {"this_property": ["Drawing of randomly displaced supercells: 2 s on 4 vCPUs (Intel Xeon).", "r²SCAN single point, 62 runs: from 10 s (72 atoms, 4 k-points) to 47 s (120 atoms, 2×2×2 k-mesh) on 16 vCPUs, summing to 20 min.", "r²SCAN DFPT permittivity and Born charges with their ground state (24 atoms, 48 k-points, further k-points of its own for the field's response): 18 s on 16 vCPUs (AMD EPYC).", "phono3py and FourPhonon, phonon Boltzmann transport with three-phonon scattering and randomly sampled four-phonon processes, after a fit of force constants to given forces (24 atoms, 225 three-phonon q-points): 3.3 min on 16 vCPUs (AMD EPYC).", "Together these used 6.3 vCPU-hours."]}}